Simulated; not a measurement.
{"formula": "GaAlSb2", "space_group": "P-4m2", "property": "a dopant's or impurity's charge states, levels and formation energy", "of": {"defect": "Si on Ga's site"}, "series": ["Guests on Ga's site in GaAlSb2 (P-4m2)", "Si on Ga's site in different crystals"], "results": {"r²SCAN+rVV10": {"method": {"name": "r²SCAN+rVV10 supercell at one k-point, searched from several starting structures in PBEsol, corrected for its size, and set against HSE06's band edges, with the energies of the states that are stable or nearly so from a larger supercell of 96 atoms at four k-points", "program": "VASP 6.6.1 for the supercells and the alignment of the band edges, and our DFT code for the host's permittivities, gap in HSE06 and competing phases, with our own scripts for the search, the relaxations and the size correction", "known_error": "As it's run here, 16 levels of single donors were 0.12 eV from measured ones on average, or 39% of their mean depth. It gave no value for 4 more, which may be the harder ones. The tests of the method as it's run here weren't blind: the calculation, and our rules for which values count, were refined after results on those cases had been seen, though nothing was fitted to them. With earlier builds and no larger supercell, a blind test missed our pass mark on 20 donors, whose depths were 0.15 eV from measured ones on average (75% of the mean depth). Formation energies were checked only for 8 interstitial 3d metals in Si, and were 0.43 eV (16%) from measured ones on average, and mostly too low.", "formation_energies": "They are VASP's, all lowered by 0.03 eV, which is our DFT code's difference from it on single points at a charge of +1, each with its own elements. That is because VASP's PAW files here are lighter."}, "values": {"host_band_gap_in_HSE06_eV": 1.09, "stable_charges": [1, 0], "transition_levels": [{"charges": "+1/0", "rests_on": "a hydrogen-like model with r²SCAN's band mass", "above_valence_band_eV": 1.08, "below_conduction_band_eV": 0.01, "kind": "shallow donor"}], "formation_energy_with_fermi_level_at_valence_band_top_eV": {"0": 1.21, "-1": 2.76}, "formation_energy_with_fermi_level_in_mid_gap_eV": 0.67, "growth_for_these_energies": {"favours_the_defect": "most", "chemical_potentials_from_elements_at_0_K_eV": {"Si": 0.0, "Ga": -0.41}, "in_equilibrium_with": ["elemental Sb", "elemental Si", "solid GaSb from the Materials Project"]}}, "bader_charges": {"method": "Bader's partition of r²SCAN+rVV10's density in our DFT code, on VASP's structures and spins, in units of e. They are usually much smaller than formal charges.", "by_the_cell's_charge": {"+1": {"guest": 0.22, "atom_that_it_replaces": 0.4, "nearest_neighbours": [{"element": "Sb", "count": 4, "mean_charge": -0.97, "in_the_perfect_crystal": -1.12}]}}}, "second_code": {"method": "Our DFT code repeated the stable states in r²SCAN+rVV10 as single points on VASP's structures and spins, with its own PAW files and its own energies of the elements. It then searched each for a lower electronic state, with the spin free and the atoms held. The structures, the band edges, any change in a larger supercell and any hydrogen-like estimate are taken from the first calculation, so those aren't checked.", "formation_energy_from_the_elements_in_mid_gap": {"VASP_eV": 1.11, "dft_eV": 1.08, "difference_as_percent": -2.3}, "search_by_charge": {"+1": "It found no state more than 0.05 eV lower."}}}, "HSE06": {"method": {"name": "HSE06 supercell at one k-point, with the atoms relaxed from where r²SCAN+rVV10 left them after a search in PBEsol, and corrected for its size, with r²SCAN+rVV10's changes of energy in a larger supercell of 96 atoms at four k-points", "program": "Our DFT code, after the semilocal runs in VASP 6.6.1, with our own scripts for the search, the relaxations and the size correction", "known_error": "As it's run here, 19 levels of single donors were 0.10 eV from measured ones on average, or 32% of their mean depth. It gave no value for 1 more, which may be the harder ones. The tests of the method as it's run here weren't blind: the calculation, and our rules for which values count, were refined after results on those cases had been seen, though nothing was fitted to them. With an earlier build of VASP, no larger supercell and the atoms held, a blind test missed our pass mark on 20 donors, whose depths were 0.13 eV from measured ones on average (59% of the mean depth)."}, "values": {"host_band_gap_eV": 1.09, "stable_charges": [1, 0], "transition_levels": [{"charges": "+1/0", "above_valence_band_eV": 1.03, "below_conduction_band_eV": 0.06, "doubt": "One of its states may have a widely spread carrier, so it is less sure"}]}}, "DD-RSH-CAM": {"method": {"name": "DD-RSH-CAM supercell at one k-point, with the atoms relaxed from where r²SCAN+rVV10 left them after a search in PBEsol, and corrected for its size, with r²SCAN+rVV10's changes of energy in a larger supercell of 96 atoms at four k-points", "program": "Our DFT code, after the semilocal runs in VASP 6.6.1, with our own scripts for the search, the relaxations and the size correction", "known_error": "As it's run here, 20 levels of single donors were 0.15 eV from measured ones on average, or 50% of their mean depth, and mostly too deep. The tests of the method as it's run here weren't blind: the calculation, and our rules for which values count, were refined after results on those cases had been seen, though nothing was fitted to them. With an earlier build of VASP, no larger supercell and the atoms held, a blind test missed our pass mark on 17 donors, whose depths were 0.19 eV from measured ones on average (79% of the mean depth)."}, "values": {"host_band_gap_eV": 1.16, "stable_charges": [1, 0], "transition_levels": [{"charges": "+1/0", "above_valence_band_eV": 1.01, "below_conduction_band_eV": 0.15, "doubt": "One of its states may have a widely spread carrier, so it is less sure"}]}}}, "formation_energy_from_the_elements_in_mid_gap": {"about": "The guest comes from its element at 0 K, and any atom that it replaces returns to its own, so no compound limits their chemical potentials. The Fermi level is in the middle of HSE06's gap, and each method has its own lowest charge there. The elements have r²SCAN's structures and magnetic orders in each method, but for weak moments and moves worth under 0.05 eV, and any change that r²SCAN found in a larger supercell is added in each. Unless it's noted otherwise, the r²SCAN and rev-vdW-DF2 values are VASP's, shifted by our DFT code's difference from it on single points in r²SCAN. The HSE06 value comes from the same code and supercells as its levels, with no dispersion forces. The rev-vdW-DF2 value comes from single points in VASP on r²SCAN's structures and spins, at each charge within 0.5 eV of the lowest in r²SCAN. HSE06's and rev-vdW-DF2's formation energies haven't been checked against measurements.", "r²SCAN+rVV10": {"program": "VASP, shifted towards our DFT code", "charge": 1, "energy_eV": 1.08}, "HSE06": {"program": "our DFT code", "charge": 1, "energy_eV": 1.15, "by_charge_with_fermi_level_at_valence_band_top_eV": {"+1": 0.6, "0": 1.64}}, "rev-vdW-DF2": {"program": "VASP, shifted towards our DFT code", "charge": 1, "energy_eV": 0.96}, "agreement": {"on_the_sign": "they agree", "spread_as_percent_of_the_mean_size": 18}}, "explaining_quantities": {"about": "These are for the first supercell, and the charges that came out stable, except those whose energy is only an estimate. Each functional relaxes from the last one's structure, and stops once it's predicted to gain under 8 meV more (16 in r²SCAN, after its first step), so distances may be a few hundredths of an Å off its own minimum, or still the last one's. One k-point can split bonds that should be equal, by as much as 6% for a soft centre in a narrow gap, and so a splitting of that size doesn't show a real distortion. A guest's move off its site may be false too. Orbitals are Kohn–Sham ones at the supercell's one k-point, which misses the band edges, and count from that functional's own valence-band top with no correction for the cell's charge, so they aren't transition levels. The nearest atoms needn't all be bonded.", "host_band_edges_on_r²SCAN+rVV10's_structure_with_the_mean_potentials_aligned": {"r²SCAN+rVV10": {"valence_band_top_eV": 0.0, "conduction_band_bottom_eV": 0.73}, "HSE06": {"valence_band_top_eV": -0.23, "conduction_band_bottom_eV": 0.86}}, "host_static_permittivity_in_r²SCAN_principal_values": [13.6, 13.6, 13.6], "r²SCAN+rVV10": {"moments_and_shares": "within VASP's atomic spheres", "nearest_atoms_of_the_replaced_atom_Å": {"Sb": [2.65, 2.65, 2.65, 2.65]}, "by_charge": {"+1": {"no_atom_moved_in_this_functional": true, "nearest_atoms_Å": {"Sb": [2.61, 2.62, 2.62, 2.62]}, "guest_off_its_site_Å": 0.01, "largest_move_of_a_host_atom_Å": 0.05, "the_cell's_moment_μB": 0, "highest_filled_orbital": {"eV": -0.23, "percent_on_the_guest": 0}, "lowest_empty_orbital": {"eV": 1.2, "percent_on_the_guest": 18}}}}, "HSE06": {"moments_and_shares": "Hirshfeld's and Voronoi's, in our DFT code", "nearest_atoms_of_the_replaced_atom_Å": {"Sb": [2.65, 2.65, 2.66, 2.66]}, "by_charge": {"+1": {"no_atom_moved_in_this_functional": true, "nearest_atoms_Å": {"Sb": [2.61, 2.62, 2.62, 2.62]}, "guest_off_its_site_Å": 0.01, "largest_move_of_a_host_atom_Å": 0.05, "the_cell's_moment_μB": 0, "highest_filled_orbital": {"eV": -0.27, "percent_on_the_guest": 1}, "lowest_empty_orbital": {"eV": 1.58, "percent_on_the_guest": 12}}, "0": {"no_atom_moved_in_this_functional": true, "nearest_atoms_Å": {"Sb": [2.65, 2.65, 2.65, 2.65]}, "guest_off_its_site_Å": 0.08, "largest_move_of_a_host_atom_Å": 0.08, "the_cell's_moment_μB": 1, "moment_on_the_guest_μB": 0.14, "highest_filled_orbital": {"eV": 1.2, "percent_on_the_guest": 14}, "lowest_empty_orbital": {"eV": 1.66, "percent_on_the_guest": 10}}}}, "DD-RSH-CAM": {"moments_and_shares": "Hirshfeld's and Voronoi's, in our DFT code", "nearest_atoms_of_the_replaced_atom_Å": {"Sb": [2.66, 2.66, 2.66, 2.66]}, "by_charge": {"+1": {"nearest_atoms_Å": {"Sb": [2.6, 2.6, 2.61, 2.61]}, "guest_off_its_site_Å": 0.01, "largest_move_of_a_host_atom_Å": 0.06, "the_cell's_moment_μB": 0, "highest_filled_orbital": {"eV": -0.26, "percent_on_the_guest": 1}, "lowest_empty_orbital": {"eV": 1.59, "percent_on_the_guest": 11}}, "0": {"no_atom_moved_in_this_functional": true, "nearest_atoms_Å": {"Sb": [2.65, 2.65, 2.65, 2.65]}, "guest_off_its_site_Å": 0.08, "largest_move_of_a_host_atom_Å": 0.08, "the_cell's_moment_μB": 1, "moment_on_the_guest_μB": 0.13, "highest_filled_orbital": {"eV": 1.14, "percent_on_the_guest": 13}, "lowest_empty_orbital": {"eV": 1.63, "percent_on_the_guest": 10}}}}}, "structure": {"host": {"relaxed_in": "r²SCAN+rVV10", "relaxed_by": "our DFT code", "cell": {"a": 4.338, "c": 6.129}, "sites": [["Ga", "1a", 0, 0, 0], ["Al", "1c", 0.5, 0.5, 0.5], ["Sb", "2g", 0, 0.5, 0.2487]], "starting_structure": "an ordered model of a disordered alloy, made by putting other elements into a structure from the Materials Project or the Crystallography Open Database and relaxing it with the learned potential PET-OMat"}, "defect_in_r²SCAN+rVV10": {"supercell_vectors_Å": [[-4.338, -8.677, -6.129], [4.338, -8.677, 6.129], [-8.677, 4.338, 6.129]], "the_16_nearest_atoms_from_the_guest_by_charge_Å": {"+1": [["Sb", 0.0, 2.14, 1.5], ["Sb", 0.0, -2.15, 1.5], ["Sb", 2.14, 0.0, -1.5], ["Sb", -2.15, 0.0, -1.5], ["Al", 2.14, -2.18, -3.05], ["Al", 2.19, 2.13, 3.06], ["Al", -2.14, -2.19, -3.06], ["Al", -2.14, 2.19, -3.06], ["Al", 2.15, 2.18, -3.06], ["Al", -2.19, 2.14, 3.07], ["Al", 2.19, -2.15, 3.07], ["Al", -2.18, -2.15, 3.07], ["Ga", -4.34, 0.0, 0.05], ["Ga", 4.35, -0.02, 0.03], ["Ga", 0.02, 4.35, -0.03], ["Ga", -0.01, -4.35, -0.03]]}}}, "notes": {"on all the methods": ["Charges from +1 to −3 were calculated, in a supercell of 48 atoms whose images lie 11.5 Å apart. There, at one mean-value k-point, away from Γ, VASP relaxed 44 defect structures with PBEsol, and then, with r²SCAN+rVV10, the best at each charge that the defect held. A relaxation stops, often at its first step in the second functional, once it is predicted to gain under 4 meV more in the first or 8 meV in the second (16 after its first step), and that gain is counted. One that runs out of steps may have up to 50 meV left. The size correction (after Kumagai and Oba) uses a static permittivity of 13.6. Of the structures in PBEsol, 20 began from random distortions, at charges of +1, 0 and −1. Where PBEsol left other forms near the best there, the lowest few were relaxed in r²SCAN+rVV10 too. Last, four in PBEsol began from the best structure of a nearby charge. That stage found no clearly lower state that is counted.", "Only the nearest neighbours are listed, so longer bonds may be left out.", "Every value leaves out spin–orbit coupling, which in r²SCAN+rVV10 narrows the host's gap by 0.21 eV (28%).", "The host was relaxed with its symmetry kept. On a coarser k-mesh that both codes took, VASP's gap with the supercell's PAW files differs from our DFT code's in HSE06 by +0.032 eV (+2.9%), and in DD-RSH-CAM by +0.132 eV (+11.2%). The conduction-band bottom is set by our DFT code's gap, so depths below it from VASP's cells would change by as much against VASP's own.", "DD-RSH-CAM's share of exact exchange comes from the electronic permittivity in r²SCAN, and wasn't made self-consistent. Fitted to the screening in the random-phase approximation on r²SCAN's bands, its inverse range is 1.15 Å⁻¹.", "The search can still miss a lower structure. In 91 settled defects of a random sample, twelve further random starting structures at each charge that they held lowered the least energy at some Fermi level by over 0.1 eV in 11, in r²SCAN's first supercell. The median of those falls was 0.4 eV (17% of the gap), and the largest 1.9 eV. Counting unstable charges too, 27 of 424 states fell by over 0.1 eV. This record's values include no such further random structures.", "To scale any error here, 0.1 eV is 9.1% of this crystal's gap in HSE06. The tests and other runs of ours that the methods' notes cite mostly used earlier builds of the programs."], "on r²SCAN+rVV10": ["Aligned by the mean electrostatic potential, HSE06's valence-band top lies 0.23 eV below r²SCAN+rVV10's, and its conduction-band bottom 0.13 eV above r²SCAN+rVV10's, whose gap is 0.73 eV with the supercell's settings. Unless it is said below, a deep level stays put while those edges move, so its depth changes by that edge's shift.", "With r²SCAN+rVV10, VASP also relaxed the states that are stable or nearly so in a larger supercell, of 96 atoms whose images lie 15.0 Å apart, and corrected them likewise. That changed their energies by −0.01 eV at +1, −0.27 eV at 0 and +0.03 eV at −1. In that cell they and the perfect crystal were last relaxed with four k-points in place of one, which by itself changed their energies by up to 0.03 eV, except that a state with a trapped or a widely spread carrier kept one, and takes that change from a state without it. The results include those changes, while the structures are the first cell's. Any other charge takes the change of the nearest one that was repeated. Counting from the valence-band top, the first cell alone gave (+1/0) shallow, about 0.01 eV from the conduction-band bottom by a hydrogen-like model.", "The level (+1/0) is shallow: no deeper state of its electron was found by a search that began in PBEsol, and a hydrogen-like model with a calculated band mass of 0.14 free-electron masses binds it by roughly 0.01 eV. No negative state was found to be stable in the gap (though the crossing (+1/−1) lies only 0.22 eV inside the conduction band).", "At a charge of +1, it has 4 Sb at 2.62 Å, where Ga had 4 Sb at 2.65 Å.", "At a charge of −1 it or the atoms near it can rearrange, but the best such structure that was found misses being stable by 0.46 eV where it comes nearest: it has 3 Sb at 2.64 Å and 2 Al at 3.06 Å, where Ga had 4 Sb at 2.65 Å (of which 1 Sb is now 4.07 Å away), and lies 1.7 Å off the site.", "These energies put the crystal 4 meV per atom above its competing phases of other formulas, which is within the functional's error, so it is taken as level with them, which narrows the chemical potentials' range or fixes them.", "With the Fermi level at the valence-band top, the formation energy is 4.67 eV at a charge of −2 and 6.75 eV at −3. By these runs those charges are never stable, and in a larger cell the defect may not keep them.", "The chemical potentials rest on energies at 0 K in r²SCAN+rVV10, by our DFT code, of the elements, the host and any competing phases, each relaxed within its symmetry and searched for lower magnetic states in small cells. Those phases were picked from lists of known and predicted crystals by earlier calculations and learned potentials' estimates, so one may have been missed. Unmeasured cells that seem to be only the host with a little of the guest weren't counted."], "on HSE06": ["Our DFT code then relaxed the perfect cell and five of the defect's structures in HSE06, on the same lattice but without dispersion forces. The perfect cell's atoms moved by up to 0.01 Å, which gained 0.00 eV, and the defect's structures were given the same moves beforehand. The valence-band top and the gap of 1.09 eV are HSE06's by our DFT code for the crystal's own cell, whose atoms were relaxed likewise, but on a k-mesh and with its symmetry kept. That hardly changed the gap.", "A carrier that is widely spread in r²SCAN isn't shown to be localised in the hybrid. Such an electron's level is less sure.", "At each structure's end our DFT code searched for a lower electronic state, with the net spin free. The atoms were held in that search, so it can miss a state that is lower only once they have moved. For the states that count it found none more than 0.03 eV lower.", "With r²SCAN+rVV10, VASP also relaxed the states that are stable or nearly so in a larger supercell, of 96 atoms whose images lie 15.0 Å apart, and corrected them likewise. That changed their energies by −0.01 eV at +1, −0.27 eV at 0 and +0.03 eV at −1. In that cell they and the perfect crystal were last relaxed with four k-points in place of one, which by itself changed their energies by up to 0.03 eV, except that a state with a trapped or a widely spread carrier kept one, and takes that change from a state without it. HSE06 wasn't run in that cell, and its energies at those charges are given the same changes. Any other charge takes the change of the nearest one that was repeated.", "As the Fermi level rises through the gap, the defect's charge goes from +1 to 0. (+1/0) lies 1.03 eV above the valence-band top and 0.06 eV below the conduction-band bottom. No negative state was found to be stable in the gap (though the crossing (0/−1) lies only 0.50 eV inside the conduction band).", "Counting from the valence-band top, the study from r²SCAN+rVV10's energies, in the same gap, has (+1/0) shallow, about 0.01 eV from the conduction-band bottom by a hydrogen-like model.", "At a charge of +1, it has 4 Sb at 2.62 Å, where Ga had 4 Sb at 2.65 Å. At a charge of 0, with one unpaired electron and 45% of the atoms' spin on one Si and three Sb, it has 4 Sb at 2.65 Å, where Ga had 4 Sb at 2.65 Å.", "At a charge of −1 it can rearrange, but the best such structure that was found misses being stable by 0.50 eV where it comes nearest: it has 3 Sb at 2.63 Å and 2 Al at 3.08 Å, where Ga had 4 Sb at 2.65 Å (of which 1 Sb is now 4.02 Å away), and lies 1.7 Å off the site.", "The defect's own relaxation in HSE06 gained 0.00 eV at +1, 0.00 eV at 0, 0.01 eV at −1, 0.01 eV at −2 and 0.01 eV at −3."], "on DD-RSH-CAM": ["Our DFT code then relaxed the perfect cell and five of the defect's structures in DD-RSH-CAM, on the same lattice but without dispersion forces. The perfect cell's atoms moved by up to 0.02 Å, which gained 0.02 eV, and the defect's structures were given the same moves beforehand. The valence-band top and the gap of 1.16 eV are DD-RSH-CAM's by our DFT code for the crystal's own cell, whose atoms were relaxed likewise, but on a k-mesh and with its symmetry kept. That narrowed the gap by 0.01 eV. DD-RSH-CAM's share of exact exchange falls from 100% at short range to 8% at long range, which is the inverse of the crystal's electronic permittivity, and is half way between at 0.4 Å.", "A carrier that is widely spread in r²SCAN isn't shown to be localised in the hybrid. Such an electron's level is less sure.", "At each structure's end our DFT code searched for a lower electronic state, with the net spin free. The atoms were held in that search, so it can miss a state that is lower only once they have moved. For the states that count it found none more than 0.03 eV lower.", "With r²SCAN+rVV10, VASP also relaxed the states that are stable or nearly so in a larger supercell, of 96 atoms whose images lie 15.0 Å apart, and corrected them likewise. That changed their energies by −0.01 eV at +1, −0.27 eV at 0 and +0.03 eV at −1. In that cell they and the perfect crystal were last relaxed with four k-points in place of one, which by itself changed their energies by up to 0.03 eV, except that a state with a trapped or a widely spread carrier kept one, and takes that change from a state without it. DD-RSH-CAM wasn't run in that cell, and its energies at those charges are given the same changes. Any other charge takes the change of the nearest one that was repeated.", "As the Fermi level rises through the gap, the defect's charge goes from +1 to 0. (+1/0) lies 1.01 eV above the valence-band top and 0.15 eV below the conduction-band bottom. No negative state was found to be stable in the gap (though the crossing (0/−1) lies only 0.41 eV inside the conduction band).", "Counting from the valence-band top, the study from r²SCAN+rVV10's energies, in HSE06's gap of 1.1 eV, has (+1/0) shallow, about 0.01 eV from the conduction-band bottom by a hydrogen-like model.", "At a charge of +1, it has 4 Sb at 2.60 Å, where Ga had 4 Sb at 2.66 Å. At a charge of 0, with one unpaired electron and 44% of the atoms' spin on one Si and three Sb, it has 4 Sb at 2.65 Å, where Ga had 4 Sb at 2.66 Å.", "At a charge of −1 it can rearrange, but the best such structure that was found misses being stable by 0.41 eV where it comes nearest: it has 3 Sb at 2.63 Å and 2 Al at 3.07 Å, where Ga had 4 Sb at 2.66 Å (of which 1 Sb is now 3.98 Å away), and lies 1.7 Å off the site.", "The defect's own relaxation in DD-RSH-CAM gained 0.01 eV at +1, 0.00 eV at 0, 0.02 eV at −1, 0.02 eV at −2 and 0.02 eV at −3.", "The following capture's numbers are only for information, and aren't settled, since a carrier has a wide orbital, which so small a cell confines. At a charge of 0 the defect can capture a hole from the valence-band top, which frees 1.01 eV. The atoms then move, by 2.3 amu^½ Å in mass-weighted distance, and give 0.12 eV to phonons, so the emission peaks at 0.88 eV. By the forces that set off that motion, the phonons' mean energy is 22 meV, and so the Huang–Rhys factor is 5.5. That makes the band 0.12 eV wide at half its height in the cold, and 0.19 eV at 300 K. The two states' parabolas cross 1.6 eV up, which is the classical barrier to capture without light. Any error in DD-RSH-CAM's gap passes into these energies."]}, "run_times": ["HSE06 single point, with a search for lower states, in our DFT code (48 atoms): 128 s on 8 vCPUs (AMD EPYC).", "HSE06 relaxation, with a search for lower states, in our DFT code, 6 runs (48 atoms): 73 to 515 s each on 8 vCPUs (AMD EPYC, Intel Xeon).", "HSE06 band edges of the host in our DFT code (4 atoms): 7 s on 16 vCPUs (AMD EPYC).", "HSE06 relaxation of the host's own cell in our DFT code (4 atoms): 20 s on 8 vCPUs (Intel Xeon).", "HSE06 band edges of the host in our DFT code (4 atoms): 28 s on 8 vCPUs (Intel Xeon).", "DD-RSH-CAM single point, with a search for lower states, in our DFT code, 2 runs (48 atoms): 81 to 149 s each on 8 vCPUs (AMD EPYC).", "DD-RSH-CAM relaxation, with a search for lower states, in our DFT code, 6 runs (48 atoms): 109 to 335 s each on 8 vCPUs (AMD EPYC).", "DD-RSH-CAM band edges of the host in our DFT code (4 atoms): 7 s on 16 vCPUs (AMD EPYC).", "DD-RSH-CAM relaxation of the host's own cell in our DFT code (4 atoms): 11 s on 8 vCPUs (AMD EPYC).", "DD-RSH-CAM band edges of the host in our DFT code (4 atoms): 43 s on 8 vCPUs (Intel Xeon).", "HSE06 single point of a reference in our DFT code, 2 runs (2 to 4 atoms): 7 to 23 s each on 8 vCPUs (AMD EPYC).", "r²SCAN+rVV10 single point, with a search for lower states, in our DFT code, 2 runs (48 atoms): 41 to 51 s each on 8 vCPUs (AMD EPYC).", "r²SCAN+rVV10 single point of a reference in our DFT code, 2 runs (2 to 4 atoms): 5 to 6 s each on 8 vCPUs (AMD EPYC)."]}